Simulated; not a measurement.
{"formula": "Na2SeO4", "space_group": "Fddd", "property": "spin–orbit splittings at the band edges", "method": {"name": "r²SCAN with spin–orbit coupling", "program": "dft", "known_error": "In our tests on 11 semiconductors with no atom heavier than tellurium, r²SCAN's split-off energies were typically 5% under the measured ones (in Carrier and Wei, arXiv:cond-mat/0403409), while its gaps are usually too narrow, and its spin splittings have had only one test against measurement (Sakano et al., arXiv:1205.3005)."}, "notes": ["The bands, and so the gap, were made self-consistent with spin–orbit coupling, with no atom moved.", "The crystal has an inversion, which with time reversal keeps every level twofold, so no band's spins are split.", "Coordinates of k are in the reciprocal axes of the conventional cell.", "The remaining notes are on the crystal's structure and ground state.", "The gap in r²SCAN is typically 20 to 30% too narrow, by our tests."], "caution": "The crystal's structure or ground state is in some doubt; see the notes after the results.", "structure": {"origin_choice": 2, "cell": {"a": 6.091, "b": 10.09, "c": 12.549}, "sites": [["Na", "16f", 0.125, 0.4403, 0.125], ["Se", "8a", 0.125, 0.125, 0.125], ["O", "32h", 0.03, 0.2763, 0.4477]], "relaxed_in": "r²SCAN", "starting_structure": "a measured one from the Crystallography Open Database"}, "values": {"r²SCAN_gap_without_the_coupling_eV": 4.38, "r²SCAN_gap_with_the_coupling_eV": 4.38, "valence_top_at": "near k = (0, 0.42, 0)", "conduction_bottom_at": "Γ", "valence_spin_splitting_meV": 0, "valence_spin_splitting_coefficient_α_eV_Å": 0, "conduction_spin_splitting_meV": 0, "conduction_spin_splitting_coefficient_α_eV_Å": 0}, "ground_state": {"method": "r²SCAN", "program": "dft", "energy_above_hull_meV_per_atom": 0, "magnetic_order": "none"}, "notes_on_the_results": {"notes": ["Without the coupling, neither edge is a threefold level that lies clear of the other bands, so no split-off energy is given.", "The remaining notes are on the crystal's structure and ground state.", "Learned potentials relaxed some other structures of this formula and put them higher, and DFT didn't calculate them, so one may still be lower."]}, "run_times": {"this_property": ["r²SCAN+SOC single point with band energies (14 atoms, 48 k-points, with a search for the band edges over many further k-points): 7 s on 16 vCPUs (AMD EPYC)."]}}